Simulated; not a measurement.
{"formula": "In2GaAs3", "space_group": "I-4m2", "property": "piezoelectric response", "method": {"name": "r²SCAN+rVV10, from the Berry phases and stresses of strained cells, the Born charges and the vibrations at Γ, at 0 K, with the response to a field in r²SCAN", "program": "dft", "known_error": "In our tests of r²SCAN on three crystals like wurtzite, d₃₃ was 2 to 20% from the measured one, and a soft crystal's coefficients, or those whose electrons' and atoms' parts largely cancel, can be much further off."}, "notes": ["The coefficients are the independent ones of one domain, in Voigt's notation, with x along a and y in the plane of a and b. e is for a held strain, and d for a free crystal."], "caution": "Some of these results are doubtful; see the notes after them.", "values": {"largest_longitudinal_e_C_per_m2": null, "largest_longitudinal_d_pC_per_N": null, "largest_shear_d_pC_per_N": null, "size_of_hydrostatic_d_pC_per_N": null, "largest_longitudinal_g_mV_m_per_N": null, "largest_thickness_coupling_k2_percent": null, "largest_shear_thickness_coupling_k2_percent": null, "largest_clamped_film_e31f_C_per_m2": null, "largest_harvesting_figure_GPa": null, "e_C_per_m2": null, "d_pC_per_N": null}, "structure": {"cell": {"a": 4.19, "c": 17.892}, "sites": [["In", "4e", 0, 0, 0.3373], ["Ga", "2a", 0, 0, 0], ["As", "2c", 0, 0.5, 0.25], ["As", "4f", 0, 0.5, 0.5748]], "relaxed_in": "r²SCAN+rVV10", "starting_structure": "a calculated one from the Materials Project"}, "ground_state": {"method": "r²SCAN+rVV10", "program": "dft", "energy_above_hull_meV_per_atom": 21, "magnetic_order": "none"}, "notes_on_the_results": {"notes": ["The numbers that follow are only as calculated, and are too unsure to count as results. In r²SCAN+rVV10 the least direct gap is only 0.25 eV, under our limit of 0.3 eV, below which the response to a field may not be converged.", "Piezoelectric stress coefficients, with x along a and y in the plane of a and b: e₁₅ = −0.12 and e₃₁ = −0.15 C/m². Strain coefficients, for a free crystal, as calculated but too unsure to count: d₁₅ = −2.7 and d₃₁ = −1.7 pC/N.", "Elastic constants, with the atoms free and no field: C₁₁ = 115, C₁₂ = 27.2, C₁₃ = 49.8, C₃₃ = 95.2, C₄₄ = 42.9 and C₆₆ = 22.0 GPa.", "The longitudinal e is largest in size along (x, y, z) = (0.82, 0.00, 0.58), at −0.15 C/m². Of that, −0.99 comes from the electrons with the atoms held, and +0.84 from the atoms' shifts.", "A plate's most nearly longitudinal thickness vibration has a coupling k² of up to 0.1%, with the plate's normal along (x, y, z) = (0.81, 0.00, 0.58). Along it, the static permittivity with the cell held is 15.6, and the stiffness against stretching is 122 GPa. A shear thickness vibration's k² is up to 0.3%, with the normal along (x, y, z) = (0.50, 0.50, 0.71). Its motion is along (x, y, z) = (0.71, −0.71, 0.00), with an e of 0.13 C/m² in size and a stiffness at zero field of 43.3 GPa. The static permittivity along that normal is 15.5.", "In a film that its substrate holds in the plane, the transverse coefficient e₃₁,f, which is the charge on its faces for a stretch in the plane, is up to 0.15 C/m² in size, with the film's normal along c. With that normal, e₃₁,f is −0.15 C/m² for a stretch along (x, y, z) = (1.00, 0.00, 0.00), against +0.15 for one across that. Of the −0.15, −0.85 comes from the electrons with the atoms held, and +0.70 from the atoms' shifts, to which the vibration at 226 cm⁻¹ (64% As and 36% In, by kinetic energy) gives +0.53. The harvesting figure e₃₁,f²/ε is up to 0.2 GPa, with the normal along c, where the film's relative permittivity is 15.2.", "In size, the largest longitudinal d is 1.7 pC/N, along (x, y, z) = (0.82, 0.00, 0.58). The largest voltage coefficient g of a plate with electrodes on its faces, which is d over the free crystal's permittivity, both along its normal, is 12.1 mV m/N, along (x, y, z) = (0.81, 0.00, 0.58). The largest shear coefficient of any cut is 3.4 pC/N in size, with the field along c, and the shear in the plane normal to the field. The crystal isn't polar, so an equal pressure on all sides gives no polarisation.", "The electrons' and the atoms' parts largely cancel, so e and the figures that follow from it are rough.", "The remaining notes are on the crystal's structure and ground state.", "In r²SCAN+rVV10, a gap as narrow as this crystal's is often half the real one, or less."]}, "run_times": {"this_property": ["r²SCAN+rVV10 finite-difference Γ-point phonons with their ground state (6 atoms, 243 k-points): 44 s on 16 vCPUs (AMD EPYC).", "r²SCAN DFPT permittivity and Born charges with their ground state (6 atoms, 243 k-points, 1,125-point k-mesh for the density and further k-points of its own for the field's response): 41 s on 16 vCPUs (AMD EPYC).", "r²SCAN+rVV10 single point with Berry-phase polarisation, 5 runs (6 atoms, 11×11×11 k-mesh): 50 to 78 s each on 16 vCPUs (AMD EPYC), summing to 5.0 min.", "Together these used 1.7 vCPU-hours."]}}